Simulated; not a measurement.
{"formula": "TaFeRhGa", "space_group": "F-43m", "property": "orbital make-up of the electronic states", "method": {"name": "r²SCAN, with Löwdin's projections of the states", "program": "our DFT code", "known_error": "In our tests on 61 crystals, our DFT code and VASP agreed within 0.05 eV on a centre and 1 point on a share nine times in ten, but another choice of orbitals often changes a share by 10 to 60% of itself, and typically moves a centre by 0.1 eV, or by 0.3 for an early metal's d and 0.7 for a metal's p."}, "notes": ["Our DFT code projects the states on free atoms' orbitals, made orthogonal by Löwdin's method, and our own script averages over energy, so counts and shares are approximate.", "A shell's centre is the mean energy of the middle 80% of its filled states, over all its element's atoms, and its marks are the means around their 10% and 90% points. Its count includes its share of the bonds, so a formally empty shell has one too.", "Energies are from the Fermi level, and states are counted down to −12 eV, or −17 for Ta 5d, Ga 4s and Ga 4p. A shell may have gaps between its marks, so its centre is a mean and needn't be a level. Weight in a distant band can pull a mark far out, and the centre too.", "Densities of states are of both spins, and are converged to about 5%, except beside narrow peaks and in dips. Those at the Fermi level are averaged over about 0.1 eV, so beside a steep edge they take in its tail.", "The rest of the states lies in shells that aren't named, such as most elements' outer s, or in no orbital, as between the atoms. Most metals' empty p shells aren't projected on, so their neighbours' counts and shares take in part of that weight.", "These states are calculated without spin–orbit coupling, which would split Ta 5d.", "The remaining notes are on the crystal's structure and ground state.", "r²SCAN puts the magnetic metals Cr, Fe and Co too low in energy beside many of their compounds, so one that has been made can seem unstable, most of all where that element is among its competing phases.", "r²SCAN can give a metal moments that are too large, or that the real one lacks, and can choose the wrong order."], "caution": "The crystal's structure or ground state is in some doubt; see the notes after the results.", "structure": {"cell": {"a": 6.087}, "sites": [["Ta", "4a", 0, 0, 0], ["Fe", "4c", 0.25, 0.25, 0.25], ["Rh", "4d", 0.75, 0.75, 0.75], ["Ga", "4b", 0.5, 0.5, 0.5]], "relaxed_in": "r²SCAN", "starting_structure": "a calculated one from the Open Quantum Materials Database"}, "values": {"filled_shells": {"Ta 5d": {"electrons_per_atom": 3.9, "centre_eV": -3.2, "lower_mark_eV": -6.1, "upper_mark_eV": -1.0}, "Fe 3d": {"electrons_per_atom": 6.9, "centre_eV": -1.95, "lower_mark_eV": -4.0, "upper_mark_eV": -0.6}, "Rh 4d": {"electrons_per_atom": 8.2, "centre_eV": -3.61, "lower_mark_eV": -5.3, "upper_mark_eV": -1.5}, "Ga 4s": {"electrons_per_atom": 1.1, "centre_eV": -7.83, "lower_mark_eV": -9.3, "upper_mark_eV": -3.1}, "Ga 4p": {"electrons_per_atom": 2.6, "centre_eV": -3.85, "lower_mark_eV": -6.3, "upper_mark_eV": -1.1}}, "states_at_the_fermi_level_per_eV_per_atom": 0.3, "mean_states_per_eV_per_atom_in_ranges_from_the_fermi_level": {"−1.5 to 0 eV": 0.82, "−0.3 to 0 eV": 0.41, "0 to 0.3 eV": 0.29, "0 to 1.5 eV": 0.43}, "shares_at_the_fermi_level_percent": {"Fe 3d": 35, "Ta 5d": 23, "Rh 4d": 22, "Ga 4p": 12, "Ga 4s": 1, "the rest": 7}, "states_at_the_fermi_level_per_eV_per_atom_of_its_element": {"Ta 5d": 0.28, "Fe 3d": 0.43, "Rh 4d": 0.27, "Ga 4s": 0.012, "Ga 4p": 0.14}}, "ground_state": {"method": "r²SCAN", "program": "our DFT code", "energy_above_hull_meV_per_atom": 37, "magnetic_order": "antiferromagnetic"}, "notes_on_the_results": {"notes": ["Within 1.5 eV of the Fermi level the density of states, per eV and atom and averaged over about 0.1 eV, is highest (1.21) at −0.95 eV. Within 1.5 eV of the Fermi level it is lowest (0.28) at +0.10 eV.", "The remaining notes are on the crystal's structure and ground state.", "In its magnetic order, a distortion strains the crystal by up to 0.4%, which is averaged out in the structure that is given."]}, "run_times": {"this_property": ["Our DFT code, r²SCAN single point with density of states (8 atoms, 384 k-points, 2,475-point k-mesh for the density of states, spin-polarised): 39 s on 16 vCPUs (AMD EPYC)."]}}